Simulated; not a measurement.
{"formula": "Zn2TeSe", "space_group": "Cm", "property": "point defect", "of": {"defect": "Eu on Zn's site", "site": ["Zn", "2a", 0.7463, 0, 0.2215]}, "method": {"name": "r²SCAN+rVV10 supercell at one k-point, searched from several starting structures in PBEsol, corrected for its size, and set against HSE06's band edges", "program": "VASP 6.6.1, with our DFT code for the band edges and the permittivity, and pydefect 0.10.1 for the correction", "known_error": "Levels of a 4f shell weren't checked against measurement, but in r²SCAN Eu's lay 1.1 and 2.9 eV nearer the valence band, in two crystals, than an empirical model of spectra puts them; formation energies were 0.5 eV off for Schottky and Frenkel pairs, nearly all in halides, and a like calculation of neutral oxygen vacancies was 0.8 eV off."}, "notes": ["Charges from +3 to −1 were calculated, in a supercell of 48 atoms whose images lie 11.0 Å apart. There, at one mean-value k-point, away from Γ, VASP relaxed 21 defect structures with PBEsol, and then, with r²SCAN+rVV10, the best at each charge that the defect held. A relaxation stops, often at its first step in the second functional, once it is predicted to gain under 4 meV more in the first or 8 meV in the second, and that gain is counted. One that runs out of steps may have up to 50 meV left. The size correction (after Kumagai and Oba) uses a static permittivity of 9.9 to 10.1 by axis. Of three sites it is on the one that is lowest at a charge of +1, by 0.16 and 0.61 eV in PBEsol. Its other charges were started only there, and on another site its levels may differ. Of the four sites that Zn has, only three were calculated.", "Where Eu has a partly filled d or f shell, its levels are less sure, since r²SCAN misplaces such a shell. Spin–orbit coupling is left out, though it is strong in the f shell of Eu.", "Each charge's spin was set by Hund's rule. Only the nearest neighbours are listed, so longer bonds may be left out.", "The remaining notes are on the crystal's structure and ground state.", "The gap in r²SCAN+rVV10 is typically 20 to 30% too narrow, by our tests.", "With spin–orbit coupling a gap in r²SCAN+rVV10 is usually too narrow, so it needn't be nearer the real one than the gap without."], "caution": "Some of these results are doubtful; see the notes after them.", "structure": {"cell": {"a": 13.736, "b": 4.154, "c": 7.17, "beta": 100.22}, "sites": [["Zn", "2a", 0, 0, 0], ["Zn", "2a", 0.2363, 0, 0.7482], ["Zn", "2a", 0.4827, 0, 0.4668], ["Zn", "2a", 0.7463, 0, 0.2215], ["Te", "2a", 0.4301, 0, 0.8009], ["Te", "2a", 0.6761, 0, 0.54], ["Se", "2a", 0.1819, 0, 0.0543], ["Se", "2a", 0.9276, 0, 0.2906]], "relaxed_in": "r²SCAN+rVV10", "starting_structure": "a calculated one from the Alexandria database"}, "values": {"host_band_gap_eV": 2.1, "stable_charges": [0], "further_charges_may_be_stable": true, "transition_levels": [], "formation_energy_with_fermi_level_at_valence_band_top_eV": {"0": 1.52}, "formation_energy_with_fermi_level_in_mid_gap_eV": 1.52, "growth_for_these_energies": {"favours_the_defect": "most", "chemical_potentials_from_elements_at_0_K_eV": {"Eu": -4.12, "Zn": -1.07}, "in_equilibrium_with": ["the phases into which the crystal would decompose, in its place", "solid ZnSe from the Materials Project", "solid EuSe from the Materials Project"]}, "unpaired_electrons": {"0": 7}}, "ground_state": {"method": "r²SCAN+rVV10", "program": "our DFT code", "energy_above_hull_meV_per_atom": 18, "magnetic_order": "none"}, "notes_on_the_results": {"notes": ["Aligned by the mean electrostatic potential, HSE06's valence-band top lies 0.27 eV below r²SCAN+rVV10's, and its conduction-band bottom 0.24 eV above r²SCAN+rVV10's, whose gap is 1.59 eV with the supercell's settings. These values leave out spin–orbit coupling, which narrows the ground state's gap by 0.17 eV. Unless it is said below, a deep level stays put while those edges move, so its depth changes by that edge's shift.", "The defect is neutral at every Fermi level, with no level in the gap. It isn't clear whether one of its orbitals shifts with a band edge from r²SCAN to HSE06, which leaves its donor level (between 1.70 and 2.10 eV below the conduction-band bottom) unsettled.", "At a charge of 0, with seven unpaired electrons and 99% of the atoms' spin on one Eu, it has 3 Se at 2.84 Å, 3 Zn at 3.22 to 3.39 Å and 1 Te at 3.52 Å, where Zn had 3 Se at 2.45 to 2.48 Å and 1 Te at 2.63 Å, and lies 1.2 Å off the site.", "These energies put the crystal 18 meV per atom above its competing phases of other formulas, which is within the functional's error, so it is taken as level with them, which narrows the chemical potentials' range or fixes them.", "These further numbers aren't settled. A state at a charge of +1 isn't counted, since a carrier is too loosely held for this method to be trusted on its energy. If it is counted, then by r²SCAN+rVV10's own states, at +1 and 0, (+1/0) lies 0.13 eV above the valence-band top. A carrier in a wide orbital is counted from its band edge there, and moves with it from r²SCAN to HSE06. The energy of so spread a hole depends on the cell. At its one k-point, the perfect crystal's highest filled level lies 0.22 eV below the valence-band top.", "The supercell's shape and volume were held, and the strain around this Eu reaches its images, so the formation energies may be too high or too low.", "Another form of this crystal is 4 meV per atom lower, so this one may be unstable to a distortion that this supercell can't hold."]}, "run_times": {"this_property": ["Our DFT code, r²SCAN single point, 2 runs (8 atoms): 9 s (60 k-points) and 20 s (192 k-points) on 4 vCPUs (AMD EPYC).", "Our DFT code, r²SCAN single point with band energies, 4 runs (8 atoms): from 11 s (60 k-points, bands at 15 k-points) to 27 s (60 k-points, bands at 108 k-points) on 4 vCPUs (AMD EPYC), summing to 63 s.", "Our DFT code, HSE06 single point with band energies (8 atoms, 64 k-points, bands at 1 k-point): 72 s on 16 vCPUs (AMD EPYC).", "Our DFT code, r²SCAN DFPT Γ-point phonons, permittivity and Born charges with their ground state (8 atoms, 80 k-points, 480-point k-mesh for the density and further k-points of its own for the field's response): 2.2 min on 16 vCPUs (AMD EPYC).", "pydefect, finite-size charge corrections, 19 runs: 2 to 3 s each on 4 vCPUs, summing to 40 s.", "Its runs, timed or not, include those on the perfect crystal, and any on an element, but not those behind its hull of competing phases."]}}